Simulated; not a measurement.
{"formula": "Y6Te3SeS2", "space_group": "C2/m", "property": "orbital make-up of the electronic states", "method": {"name": "r²SCAN+rVV10, with Löwdin's projections of the states", "program": "our DFT code", "known_error": "In our tests on 61 crystals, our DFT code and VASP agreed within 0.05 eV on a centre and 1 point on a share nine times in ten, but another choice of orbitals often changes a share by 10 to 60% of itself, and typically moves a centre by 0.1 eV, or by 0.3 for an early metal's d and 0.7 for a metal's p."}, "notes": ["Our DFT code projects the states on free atoms' orbitals, made orthogonal by Löwdin's method, and our own script averages over energy, so counts and shares are approximate.", "A shell's centre is the mean energy of the middle 80% of its filled states, over all its element's atoms, and its marks are the means around their 10% and 90% points. Its count includes its share of the bonds, so a formally empty shell has one too.", "Energies are from the Fermi level, and states are counted down to −17 eV. A shell may have gaps between its marks, so its centre is a mean and needn't be a level. Weight in a distant band can pull a mark far out, and the centre too.", "Densities of states are of both spins, and are converged to about 5%, except beside narrow peaks and in dips. Those at the Fermi level are averaged over about 0.1 eV, so beside a steep edge they take in its tail.", "The rest of the states lies in shells that aren't named, such as most elements' outer s, or in no orbital, as between the atoms. Most metals' empty p shells aren't projected on, so their neighbours' counts and shares take in part of that weight.", "The d shell of Y is wide enough to take in part of the neighbours' states, so its weight in the filled states and at the Fermi level can be too high.", "These states are calculated without spin–orbit coupling, which would split Se 4p and Te 5p."], "structure": {"cell": {"a": 7.11, "b": 12.335, "c": 7.311, "beta": 108.93}, "sites": [["Y", "4i", 0.2216, 0, 0.7042], ["Y", "8j", 0.2423, 0.3272, 0.7076], ["Te", "2a", 0, 0, 0], ["Te", "4g", 0, 0.3372, 0], ["Se", "2d", 0, 0.5, 0.5], ["S", "4h", 0, 0.1675, 0.5]], "relaxed_in": "r²SCAN+rVV10", "starting_structure": "a calculated one from the Alexandria database"}, "values": {"filled_shells": {"Y 4d": {"electrons_per_atom": 2.2, "centre_eV": null, "lower_mark_eV": null, "upper_mark_eV": -0.4}, "Te 5s": {"electrons_per_atom": 1.6, "centre_eV": -12.61, "lower_mark_eV": -13.0, "upper_mark_eV": -12.1}, "Te 5p": {"electrons_per_atom": 4.6, "centre_eV": -4.19, "lower_mark_eV": -5.7, "upper_mark_eV": -3.0}, "Se 4p": {"electrons_per_atom": 4.5, "centre_eV": -5.34, "lower_mark_eV": -6.3, "upper_mark_eV": -4.1}, "S 3p": {"electrons_per_atom": 4.5, "centre_eV": -5.74, "lower_mark_eV": -6.5, "upper_mark_eV": -4.7}}, "states_at_the_fermi_level_per_eV_per_atom": 0.3, "mean_states_per_eV_per_atom_in_ranges_from_the_fermi_level": {"−1.5 to 0 eV": 0.31, "−0.3 to 0 eV": 0.28, "0 to 0.3 eV": 0.35, "0 to 1.5 eV": 0.62}, "shares_at_the_fermi_level_percent": {"Y 4d": 86, "Te 5p": 4, "S 3p": 1, "Se 4p": 1, "the rest": 7}, "states_at_the_fermi_level_per_eV_per_atom_of_its_element": {"Y 4d": 0.52, "Te 5s": 0.005, "Te 5p": 0.054, "Se 4p": 0.035, "S 3p": 0.023}}, "ground_state": {"method": "r²SCAN+rVV10", "program": "our DFT code", "energy_above_hull_meV_per_atom": 38, "magnetic_order": "none"}, "notes_on_the_results": {"notes": ["Part of Y 4d lies far down, among the s bands, which pull its lower mark down to −10.0 eV, and can pull its centre too, which comes out at −3.54 eV, so neither is given as a value.", "Within 1.5 eV of the Fermi level the density of states, per eV and atom and averaged over about 0.1 eV, is highest (0.94) at the upper end of that range. Within 1.5 eV of the Fermi level it is lowest (0.14) at the lower end of that range."]}, "run_times": {"this_property": ["Our DFT code, r²SCAN+rVV10 single point with density of states (12 atoms, 180 k-points, 1,210-point k-mesh for the density of states): 58 s on 16 vCPUs (AMD EPYC)."]}}